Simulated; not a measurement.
{"formula": "TmZn", "space_group": "Pm-3m", "property": "the elastic constants, and the bulk, shear and Young's moduli", "method": {"name": "small strains, starting from the crystal as relaxed in PBE", "program": "our DFT code", "run_in": "PBE", "as_run": ["Our DFT code strained the relaxed crystal, in PBE."], "in_general": "The cell is strained slightly along each independent direction, its atoms are relaxed, and the elastic constants are read from the stresses, in the ground state's own method and magnetic order. The moduli are Hill's means for a dense polycrystal at 0 K. They say how a perfect crystal gives at first, and nothing of when it yields or breaks. Our DFT code, VASP or ABINIT gives the forces and stresses, and our own scripts fit the constants to them. Outside our DFT code they also relax the atoms, and they correct VASP's stress for its cutoff.", "caveats": ["Our PAW files hold the 4f electrons of Tm in the core, as those of a trivalent ion, so its 4f moments and levels are left out unless a method treats that shell by name."]}, "notes": ["Our DFT code strained the relaxed crystal, in PBE."], "structure": {"cell": {"a": 3.52}, "sites": [["Tm", "1a", 0, 0, 0], ["Zn", "1b", 0.5, 0.5, 0.5]], "relaxed_in": "PBE", "starting_structure": "a measured one from the Crystallography Open Database"}, "values": {"bulk_modulus_in_GPa": 66, "shear_modulus_in_GPa": 35, "Young's_modulus_in_GPa": 90}, "notes_on_the_results": {"notes": ["Elastic constants in GPa (atoms relaxed under strains of about 2%): C₁₁ = 96.3, C₁₂ = 50.7, C₄₄ = 47.7.", "A polycrystal, by Hill's mean: bulk modulus 65.9 GPa, shear modulus 35.5 GPa, Young's modulus 90.2 GPa, Poisson's ratio 0.27."]}, "run_times": {"this_calculation": ["Our DFT code, PBE relaxation in a fixed cell for the elastic constants, 2 runs (2 atoms, 23×23×23 k-mesh, 1 step): 12 to 16 s each on 16 vCPUs."]}}